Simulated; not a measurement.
{"formula": "LiH3As2O7", "space_group": "C2/m", "property": "infrared spectrum", "method": {"name": "r²SCAN, from the harmonic vibrations at Γ and the Born charges", "program": "dft", "known_error": "In our tests of r²SCAN on 200 measured infrared and Raman lines of 41 crystals, half of the frequencies were within 1.6% and nine in ten within 7%, soft ones worst, but no intensity was compared with a measurement."}, "notes": ["By symmetry, the optical modes are 21Ag + 18Bg, seen in Raman spectra alone; and 15Au + 21Bu, seen in infrared spectra alone.", "Only a few kinds of bond are examined in naming a mode's motion, so it may also stretch others.", "The lines are at their harmonic, transverse frequencies. Stability away from Γ wasn't calculated. Intensities are areas, averaged over directions and for a mole of the formula as it's written. A relative one has the largest as 100, and is null where symmetry forbids the line. Brackets give the direction of the field that is absorbed. Only the main shares of the kinetic energy are given.", "The remaining notes are on the crystal's structure and ground state.", "The gap in r²SCAN is typically 20 to 30% too narrow, by our tests."], "caution": "Some of these results are doubtful; see the notes after them.", "structure": {"cell": {"a": 11.465, "b": 9.175, "c": 5.62, "beta": 115.52}, "sites": [["Li", "4g", 0, 0.1512, 0], ["H", "4i", 0.3121, 0, 0.6743], ["H", "8j", 0.1309, 0.1522, 0.5058], ["As", "4h", 0, 0.3472, 0.5], ["As", "4i", 0.2707, 0, 0.0443], ["O", "4i", 0.1336, 0, 0.0674], ["O", "4i", 0.2325, 0, 0.7106], ["O", "4i", 0.4233, 0, 0.5902], ["O", "8j", 0.0747, 0.2197, 0.3709], ["O", "8j", 0.1368, 0.346, 0.8389]], "relaxed_in": "r²SCAN", "starting_structure": "a measured one from the Crystallography Open Database"}, "values": {"infrared_active_lines": 36, "strongest_line_cm-1": 2722, "its_intensity_km_per_mol": 4448, "total_intensity_km_per_mol": 12839, "highest_polar_longitudinal_frequency_cm-1": 3580, "lines": [{"frequency_cm-1": 50, "symmetry": "Bg", "relative_intensity": null, "raman_active": true, "kinetic_energy": "O 54%, As 44%", "motion": "turns H₆As₄O₁₄ groups"}, {"frequency_cm-1": 67, "symmetry": "Bg", "relative_intensity": null, "raman_active": true, "kinetic_energy": "O 56%, As 39%", "motion": "turns H₆As₄O₁₄ groups"}, {"frequency_cm-1": 108, "symmetry": "Ag", "relative_intensity": null, "raman_active": true, "kinetic_energy": "O 62%, As 38%", "motion": "turns H₆As₄O₁₄ groups"}, {"frequency_cm-1": 132, "symmetry": "Ag", "relative_intensity": null, "raman_active": true, "kinetic_energy": "O 63%, As 36%", "motion": "bends H₆As₄O₁₄ groups"}, {"frequency_cm-1": 135, "symmetry": "Bu (⊥ b)", "relative_intensity": 0, "raman_active": false, "kinetic_energy": "O 67%, As 31%", "motion": "bends H₆As₄O₁₄ groups"}, {"frequency_cm-1": 186, "symmetry": "Bu (⊥ b)", "relative_intensity": 0, "raman_active": false, "kinetic_energy": "O 77%, As 20%", "motion": "bends H₆As₄O₁₄ groups"}, {"frequency_cm-1": 192, "symmetry": "Au (∥ b)", "relative_intensity": 0, "raman_active": false, "kinetic_energy": "O 64%, As 31%", "motion": "bends H₆As₄O₁₄ groups"}, {"frequency_cm-1": 196, "symmetry": "Ag", "relative_intensity": null, "raman_active": true, "kinetic_energy": "O 53%, As 41%", "motion": "bends H₆As₄O₁₄ groups"}, {"frequency_cm-1": 199, "symmetry": "Bg", "relative_intensity": null, "raman_active": true, "kinetic_energy": "O 82%, As 17%", "motion": "bends H₆As₄O₁₄ groups"}, {"frequency_cm-1": 204, "symmetry": "Au (∥ b)", "relative_intensity": 1, "raman_active": false, "kinetic_energy": "O 78%, As 19%", "motion": "bends H₆As₄O₁₄ groups"}, {"frequency_cm-1": 213, "symmetry": "Bu (⊥ b)", "relative_intensity": 1, "raman_active": false, "kinetic_energy": "O 48%, As 38%", "motion": "bends H₆As₄O₁₄ groups"}, {"frequency_cm-1": 230, "symmetry": "Au (∥ b)", "relative_intensity": 0, "raman_active": false, "kinetic_energy": "O 61%, Li 35%", "motion": "bends H₆As₄O₁₄ groups"}, {"frequency_cm-1": 232, "symmetry": "Bg", "relative_intensity": null, "raman_active": true, "kinetic_energy": "O 50%, As 43%", "motion": "bends H₆As₄O₁₄ groups"}, {"frequency_cm-1": 232, "symmetry": "Bu (⊥ b)", "relative_intensity": 1, "raman_active": false, "kinetic_energy": "O 81%, As 16%", "motion": "bends H₆As₄O₁₄ groups"}, {"frequency_cm-1": 238, "symmetry": "Bg", "relative_intensity": null, "raman_active": true, "kinetic_energy": "O 45%, As 41%", "motion": "bends H₆As₄O₁₄ groups"}, {"frequency_cm-1": 258, "symmetry": "Ag", "relative_intensity": null, "raman_active": true, "kinetic_energy": "O 75%, As 20%", "motion": "bends H₆As₄O₁₄ groups"}, {"frequency_cm-1": 264, "symmetry": "Au (∥ b)", "relative_intensity": 0, "raman_active": false, "kinetic_energy": "O 78%, As 16%", "motion": "bends H₆As₄O₁₄ groups"}, {"frequency_cm-1": 269, "symmetry": "Bg", "relative_intensity": null, "raman_active": true, "kinetic_energy": "O 70%, As 20%", "motion": "bends H₆As₄O₁₄ groups"}, {"frequency_cm-1": 283, "symmetry": "Bg", "relative_intensity": null, "raman_active": true, "kinetic_energy": "O 53%, Li 22%, As 22%", "motion": "bends H₆As₄O₁₄ groups"}, {"frequency_cm-1": 286, "symmetry": "Ag", "relative_intensity": null, "raman_active": true, "kinetic_energy": "O 86%", "motion": "bends H₆As₄O₁₄ groups"}, {"frequency_cm-1": 294, "symmetry": "Bu (⊥ b)", "relative_intensity": 4, "raman_active": false, "kinetic_energy": "O 53%, Li 34%", "motion": "bends H₆As₄O₁₄ groups"}, {"frequency_cm-1": 307, "symmetry": "Bg", "relative_intensity": null, "raman_active": true, "kinetic_energy": "Li 55%, O 26%, As 17%"}, {"frequency_cm-1": 317, "symmetry": "Bu (⊥ b)", "relative_intensity": 8, "raman_active": false, "kinetic_energy": "O 66%, As 16%", "motion": "bends H₆As₄O₁₄ groups"}, {"frequency_cm-1": 318, "symmetry": "Au (∥ b)", "relative_intensity": 2, "raman_active": false, "kinetic_energy": "O 68%, As 19%", "motion": "bends H₆As₄O₁₄ groups"}, {"frequency_cm-1": 340, "symmetry": "Ag", "relative_intensity": null, "raman_active": true, "kinetic_energy": "O 66%, As 23%", "motion": "bends H₆As₄O₁₄ groups"}, {"frequency_cm-1": 349, "symmetry": "Bu (⊥ b)", "relative_intensity": 3, "raman_active": false, "kinetic_energy": "O 52%, As 26%, Li 22%", "motion": "bends H₆As₄O₁₄ groups"}, {"frequency_cm-1": 352, "symmetry": "Ag", "relative_intensity": null, "raman_active": true, "kinetic_energy": "O 75%", "motion": "bends H₆As₄O₁₄ groups"}, {"frequency_cm-1": 360, "symmetry": "Bg", "relative_intensity": null, "raman_active": true, "kinetic_energy": "O 76%, Li 20%", "motion": "bends H₆As₄O₁₄ groups"}, {"frequency_cm-1": 372, "symmetry": "Ag", "relative_intensity": null, "raman_active": true, "kinetic_energy": "O 54%, As 38%", "motion": "bends H₆As₄O₁₄ groups"}, {"frequency_cm-1": 378, "symmetry": "Bu (⊥ b)", "relative_intensity": 0, "raman_active": false, "kinetic_energy": "O 45%, Li 33%, As 20%", "motion": "bends H₆As₄O₁₄ groups"}, {"frequency_cm-1": 386, "symmetry": "Au (∥ b)", "relative_intensity": 0, "raman_active": false, "kinetic_energy": "O 77%", "motion": "bends H₆As₄O₁₄ groups"}, {"frequency_cm-1": 405, "symmetry": "Au (∥ b)", "relative_intensity": 6, "raman_active": false, "kinetic_energy": "O 59%, Li 36%", "motion": "bends H₆As₄O₁₄ groups"}, {"frequency_cm-1": 405, "symmetry": "Ag", "relative_intensity": null, "raman_active": true, "kinetic_energy": "Li 66%, O 21%"}, {"frequency_cm-1": 445, "symmetry": "Ag", "relative_intensity": null, "raman_active": true, "kinetic_energy": "O 82%", "motion": "bends H₆As₄O₁₄ groups"}, {"frequency_cm-1": 457, "symmetry": "Bu (⊥ b)", "relative_intensity": 11, "raman_active": false, "kinetic_energy": "O 51%, As 32%", "motion": "bends H₆As₄O₁₄ groups"}, {"frequency_cm-1": 466, "symmetry": "Bg", "relative_intensity": null, "raman_active": true, "kinetic_energy": "Li 69%, O 27%"}, {"frequency_cm-1": 467, "symmetry": "Bu (⊥ b)", "relative_intensity": 5, "raman_active": false, "kinetic_energy": "Li 62%, O 28%"}, {"frequency_cm-1": 499, "symmetry": "Au (∥ b)", "relative_intensity": 2, "raman_active": false, "kinetic_energy": "O 81%", "motion": "stretches As–O"}, {"frequency_cm-1": 523, "symmetry": "Bg", "relative_intensity": null, "raman_active": true, "kinetic_energy": "H 65%, O 34%", "motion": "bends H₆As₄O₁₄ groups"}, {"frequency_cm-1": 530, "symmetry": "Au (∥ b)", "relative_intensity": 4, "raman_active": false, "kinetic_energy": "H 82%, O 15%", "motion": "bends H₆As₄O₁₄ groups"}, {"frequency_cm-1": 542, "symmetry": "Ag", "relative_intensity": null, "raman_active": true, "kinetic_energy": "O 94%", "motion": "stretches As–O"}, {"frequency_cm-1": 557, "symmetry": "Bu (⊥ b)", "relative_intensity": 3, "raman_active": false, "kinetic_energy": "O 95%", "motion": "stretches As–O"}, {"frequency_cm-1": 561, "symmetry": "Bu (⊥ b)", "relative_intensity": 7, "raman_active": false, "kinetic_energy": "H 72%, O 19%", "motion": "bends H₆As₄O₁₄ groups"}, {"frequency_cm-1": 569, "symmetry": "Bg", "relative_intensity": null, "raman_active": true, "kinetic_energy": "O 81%, As 16%", "motion": "stretches As–O"}, {"frequency_cm-1": 592, "symmetry": "Bg", "relative_intensity": null, "raman_active": true, "kinetic_energy": "O 63%, H 29%", "motion": "stretches As–O antisymmetrically"}, {"frequency_cm-1": 592, "symmetry": "Bu (⊥ b)", "relative_intensity": 4, "raman_active": false, "kinetic_energy": "O 81%", "motion": "stretches As–O"}, {"frequency_cm-1": 629, "symmetry": "Au (∥ b)", "relative_intensity": 0, "raman_active": false, "kinetic_energy": "O 85%", "motion": "stretches As–O"}, {"frequency_cm-1": 674, "symmetry": "Au (∥ b)", "relative_intensity": 6, "raman_active": false, "kinetic_energy": "O 84%", "motion": "stretches As–O antisymmetrically"}, {"frequency_cm-1": 674, "symmetry": "Ag", "relative_intensity": null, "raman_active": true, "kinetic_energy": "H 73%, O 23%", "motion": "bends H₆As₄O₁₄ groups"}, {"frequency_cm-1": 680, "symmetry": "Bu (⊥ b)", "relative_intensity": 8, "raman_active": false, "kinetic_energy": "O 72%, As 23%", "motion": "stretches As–O antisymmetrically"}, {"frequency_cm-1": 683, "symmetry": "Ag", "relative_intensity": null, "raman_active": true, "kinetic_energy": "O 71%, H 16%", "motion": "stretches As–O"}, {"frequency_cm-1": 687, "symmetry": "Bg", "relative_intensity": null, "raman_active": true, "kinetic_energy": "O 80%", "motion": "stretches As–O antisymmetrically"}, {"frequency_cm-1": 727, "symmetry": "Ag", "relative_intensity": null, "raman_active": true, "kinetic_energy": "O 83%", "motion": "stretches As–O"}, {"frequency_cm-1": 748, "symmetry": "Bu (⊥ b)", "relative_intensity": 4, "raman_active": false, "kinetic_energy": "O 81%, As 17%", "motion": "stretches As–O"}, {"frequency_cm-1": 771, "symmetry": "Bg", "relative_intensity": null, "raman_active": true, "kinetic_energy": "O 83%, As 15%", "motion": "stretches As–O antisymmetrically"}, {"frequency_cm-1": 777, "symmetry": "Ag", "relative_intensity": null, "raman_active": true, "kinetic_energy": "O 92%", "motion": "stretches As–O"}, {"frequency_cm-1": 797, "symmetry": "Bu (⊥ b)", "relative_intensity": 9, "raman_active": false, "kinetic_energy": "O 92%", "motion": "stretches As–O"}, {"frequency_cm-1": 804, "symmetry": "Au (∥ b)", "relative_intensity": 6, "raman_active": false, "kinetic_energy": "O 86%", "motion": "stretches As–O antisymmetrically"}, {"frequency_cm-1": 805, "symmetry": "Ag", "relative_intensity": null, "raman_active": true, "kinetic_energy": "O 91%", "motion": "stretches As–O"}, {"frequency_cm-1": 941, "symmetry": "Bu (⊥ b)", "relative_intensity": 8, "raman_active": false, "kinetic_energy": "O 83%, As 17%", "motion": "stretches As–O"}, {"frequency_cm-1": 961, "symmetry": "Ag", "relative_intensity": null, "raman_active": true, "kinetic_energy": "O 83%, As 17%", "motion": "stretches As–O"}, {"frequency_cm-1": 963, "symmetry": "Au (∥ b)", "relative_intensity": 6, "raman_active": false, "kinetic_energy": "H 92%", "motion": "bends H₆As₄O₁₄ groups"}, {"frequency_cm-1": 972, "symmetry": "Bg", "relative_intensity": null, "raman_active": true, "kinetic_energy": "H 92%", "motion": "bends H₆As₄O₁₄ groups"}, {"frequency_cm-1": 1155, "symmetry": "Bg", "relative_intensity": null, "raman_active": true, "kinetic_energy": "H 91%", "motion": "bends H₆As₄O₁₄ groups"}, {"frequency_cm-1": 1157, "symmetry": "Ag", "relative_intensity": null, "raman_active": true, "kinetic_energy": "H 92%", "motion": "bends H₆As₄O₁₄ groups"}, {"frequency_cm-1": 1165, "symmetry": "Au (∥ b)", "relative_intensity": 1, "raman_active": false, "kinetic_energy": "H 92%", "motion": "bends H₆As₄O₁₄ groups"}, {"frequency_cm-1": 1168, "symmetry": "Bu (⊥ b)", "relative_intensity": 4, "raman_active": false, "kinetic_energy": "H 91%", "motion": "bends H₆As₄O₁₄ groups"}, {"frequency_cm-1": 1263, "symmetry": "Bu (⊥ b)", "relative_intensity": 5, "raman_active": false, "kinetic_energy": "H 94%", "motion": "bends H₆As₄O₁₄ groups"}, {"frequency_cm-1": 1270, "symmetry": "Ag", "relative_intensity": null, "raman_active": true, "kinetic_energy": "H 94%", "motion": "bends H₆As₄O₁₄ groups"}, {"frequency_cm-1": 2722, "symmetry": "Bu (⊥ b)", "relative_intensity": 100, "raman_active": false, "kinetic_energy": "H 93%", "motion": "stretches O–H"}, {"frequency_cm-1": 2764, "symmetry": "Ag", "relative_intensity": null, "raman_active": true, "kinetic_energy": "H 93%", "motion": "stretches O–H"}, {"frequency_cm-1": 3511, "symmetry": "Bg", "relative_intensity": null, "raman_active": true, "kinetic_energy": "H 94%", "motion": "stretches O–H"}, {"frequency_cm-1": 3523, "symmetry": "Au (∥ b)", "relative_intensity": 35, "raman_active": false, "kinetic_energy": "H 94%", "motion": "stretches O–H"}, {"frequency_cm-1": 3550, "symmetry": "Ag", "relative_intensity": null, "raman_active": true, "kinetic_energy": "H 94%", "motion": "stretches O–H"}, {"frequency_cm-1": 3553, "symmetry": "Bu (⊥ b)", "relative_intensity": 32, "raman_active": false, "kinetic_energy": "H 94%", "motion": "stretches O–H"}]}, "ground_state": {"method": "r²SCAN", "program": "dft", "energy_above_hull_meV_per_atom": 0, "magnetic_order": "none"}, "notes_on_the_results": {"notes": ["The Born charges, as means over directions and each element's atoms, are 1.21 for Li, 0.70 for H, 3.64 for As and −1.51 for O. A line's dipole needn't follow from the mean Born charges, since their principal values run from 0.20 to 2.12 for H, from 2.93 to 4.72 for As and from −2.49 to −0.89 for O.", "A proton lies in a short hydrogen bond, which harmonic vibrations describe poorly."]}, "run_times": {"this_property": ["r²SCAN DFPT Γ-point phonons, permittivity and Born charges with their ground state (26 atoms, 36 k-points, further k-points of its own for the field's response): 42 s on 16 vCPUs (AMD EPYC)."]}}